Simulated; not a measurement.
{"series": "Metals at charge +4 in amorphous Ta₃N₅", "what_changes": "the metal", "about": "These values are gathered from the members' own records, and the series may have further members that aren't given here. A pair of members is compared in the methods that have both. The methods disagree on it if two put it in opposite orders, each by more than any stated margin, and it's otherwise too close to tell if one is within that margin. Signs are counted likewise. A percentage is null where the mean size is within the margin. Agreement between methods doesn't show that they're right.", "quantities": [{"quantity": "the barrier to moving 10 Å from the lowest site, in eV", "methods_and_checks": ["Plane-wave PAW DFT, at Γ, as means over one to four periodic amorphous cells. The cells were quenched by a learned potential, or built by bond switching with an assumed chemistry and annealed by one, and then relaxed by DFT. r²SCAN found the structures. The other methods are single points at its lowest sites and its one or two highest tops, and may themselves prefer others. DD-PBE0 is PBE0 with 1/ε∞ of exact exchange. The guest is one added atom, and a charge is the whole cell's. The barriers missed their check, as singly charged ions' barriers in SiO₂ and As₂Se₃ were about a quarter too low, and most other films and charges are unchecked. Cells scatter by about 20%, and barriers over 2.8 eV are usually too high, as lower chains are missed."], "members": [{"member": "Ti", "note": "r²SCAN's cells give 3.72 and 5.12. Some have doubts on their state or path.", "r²SCAN": 4.42, "r²SCAN+rVV10": 4.44, "PBEsol": 3.92, "HSE06": 4.34, "DD-PBE0": 4.27}, {"member": "V", "note": "r²SCAN's cells give 2.96 and 3.74.", "r²SCAN": 3.35, "r²SCAN+rVV10": 3.34, "PBEsol": 3.25, "HSE06": 3.41, "DD-PBE0": 3.29}, {"member": "Ge", "note": "r²SCAN's cells give 4.31 and 5.32. Some have doubts on their state or path.", "r²SCAN": 4.81, "r²SCAN+rVV10": 4.79, "PBEsol": 4.15, "HSE06": 4.84, "DD-PBE0": 4.66}, {"member": "Zr", "note": "r²SCAN's cells give 5.17 and 4.67. Some have doubts on their state or path.", "r²SCAN": 4.92, "r²SCAN+rVV10": 4.98, "PBEsol": 4.38, "HSE06": 4.79, "DD-PBE0": 4.81}, {"member": "Sn", "note": "r²SCAN's cells give 5.46 and 5.17.", "r²SCAN": 5.31, "r²SCAN+rVV10": 5.32, "PBEsol": 4.78, "HSE06": 5.2, "DD-PBE0": 5.2}, {"member": "Hf", "note": "r²SCAN's cells give 5.50 and 4.83. Some have doubts on their state or path.", "r²SCAN": 5.16, "r²SCAN+rVV10": 5.18, "PBEsol": 4.43, "HSE06": 5.17, "DD-PBE0": 4.97}], "agreement": {"margin": 0.15, "all methods": {"on_each_member's_sign": {"agree": 6, "disagree": 0}, "on_each_pair's_order": {"agree": 12, "disagree": 0, "too_close_to_tell": 3}}, "r²SCAN+rVV10 against r²SCAN": {"on_each_member's_sign": {"agree": 6, "disagree": 0}, "on_each_pair's_order": {"agree": 13, "disagree": 0, "too_close_to_tell": 2}, "mean_difference": 0.0133, "mean_absolute_difference_as_percent_of_the_mean_size": 0.5, "mean_absolute_difference_in_changes_between_members_as_percent_of_their_mean_size": 4.1}, "PBEsol against r²SCAN": {"on_each_member's_sign": {"agree": 6, "disagree": 0}, "on_each_pair's_order": {"agree": 12, "disagree": 0, "too_close_to_tell": 3}, "mean_difference": -0.51, "mean_absolute_difference_as_percent_of_the_mean_size": 10.9, "mean_absolute_difference_in_changes_between_members_as_percent_of_their_mean_size": 30.0}, "HSE06 against r²SCAN": {"on_each_member's_sign": {"agree": 6, "disagree": 0}, "on_each_pair's_order": {"agree": 13, "disagree": 0, "too_close_to_tell": 2}, "mean_difference": -0.0367, "mean_absolute_difference_as_percent_of_the_mean_size": 1.5, "mean_absolute_difference_in_changes_between_members_as_percent_of_their_mean_size": 12.0}, "DD-PBE0 against r²SCAN": {"on_each_member's_sign": {"agree": 6, "disagree": 0}, "on_each_pair's_order": {"agree": 13, "disagree": 0, "too_close_to_tell": 2}, "mean_difference": -0.128, "mean_absolute_difference_as_percent_of_the_mean_size": 2.8, "mean_absolute_difference_in_changes_between_members_as_percent_of_their_mean_size": 6.7}}}]}